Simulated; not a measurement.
{"formula": "UAs2", "space_group": "P4/nmm", "property": "relaxed structure and ground state", "method": {"name": "PBEsol", "program": "dft", "in_general": "The crystal is relaxed with density functional theory in a plane-wave PAW code, using PBEsol, a GGA functional, with spin. DFT starts from a learned potential's guess (PET-MAD or PET-OMat) where that lies near the starting structure, and from the starting structure too where the guess goes far. A few collinear magnetic orders are tried wherever a moment survives, and the relaxation keeps the starting symmetry unless such an order lowers it. All this is at 0 K, for perfectly ordered crystals, without zero-point energy, spin–orbit coupling, a Hubbard U or long-range dispersion forces.", "caveats": ["The moments on uranium are the spins alone, without the orbital moment, which opposes the spin and is usually as large or larger. The real moments on uranium, and their order, may be quite different, and in many such metals they vanish.", "Spin–orbit coupling, which is left out, splits the 5f bands of uranium, and DFT can miss strong correlation in them, so the real states at the Fermi level may be quite different."]}, "notes": ["The moments on uranium are the spins alone, without the orbital moment, which opposes the spin and is usually as large or larger. The real moments on uranium, and their order, may be quite different, and in many such metals they vanish.", "Uranium has no stable isotope, so this crystal is radioactive."], "values": {"volume_Å3_per_atom": 20.19, "density_g_per_cm3": 10.63, "formation_energy_eV_per_atom": -0.617, "band_gap_eV": 0.0, "magnetic_order": "antiferromagnetic", "net_spin_moment_μB_per_formula_unit": 0.0, "largest_atomic_spin_moment_μB": 1.3}, "structure": {"origin_choice": 2, "cell": {"a": 3.913, "c": 7.911}, "sites": [["U", "2c", 0.25, 0.25, 0.2842], ["As", "2a", 0.75, 0.25, 0], ["As", "2c", 0.25, 0.25, 0.6448]], "relaxed_in": "PBEsol", "starting_structure": "a measured one from the Crystallography Open Database", "before_relaxation": {"space_group": "P4/nmm", "origin_choice": 2, "cell": {"a": 3.954, "c": 8.116}, "sites": [["U", "2c", 0.25, 0.25, 0.2827], ["As", "2a", 0.75, 0.25, 0], ["As", "2c", 0.25, 0.25, 0.641]]}}, "measured": ["Measured at an unlisted temperature: a = 3.954 Å and c = 8.116 Å (Journal de Physique (Paris) 26, 561, 1965; COD 1541347). The relaxed volume is 4.5% smaller. In the measured cell, the relaxed fractional coordinates put every atom within 0.04 Å of its measured place."], "notes_on_the_results": {"notes": ["Relaxed UAs₂: space group P4/nmm, 6 atoms in the primitive cell, 20.19 Å³ per atom, 10.63 g/cm³", "Neighbours: U has 9 As (4 at 2.82, 1 at 2.85 and 4 at 2.98 Å). As1 has 4 As at 2.77 Å and 4 U at 2.98 Å. As2 has 5 U (4 at 2.82 and 1 at 2.85 Å). The shortest U–U distance is 3.91 Å.", "Formation energy: −0.617 eV per atom, from α-U (space group Cmcm) and grey As (space group R-3m).", "Magnetism: antiferromagnetic, with no net moment. Spins are parallel out to 4.40 Å, and opposed in all of the U–U pairs at 5.28 Å and in none at 5.53 Å. The spins form (001) layers 3.4 to 4.5 Å apart, two up and two down. The moments within atomic spheres, whose radii are about 0.4 of each atom's shortest bond and so grow with it, are U ±1.30, As2 ±0.06 μB.", "This is the lowest state found from seven collinear starts. On the structure relaxed from parallel spins, rougher runs with fewer k-points give the states these energies in meV per U, by the share of U–U pairs that are opposed: this order (none at 3.91 Å, none at 4.40 Å and all at 5.29 Å), −7.3; parallel, 0; none at 3.91 Å, all at 4.40 Å and all at 5.29 Å, +5.5; none at 3.91 Å, all at 4.40 Å and none at 5.29 Å, +13.4; all at 3.91 Å, half at 4.40 Å and half at 5.29 Å, +40. With each relaxed and with the full k-points, this state lies 4.3 meV per U below parallel spins. The list leaves out further states, from +52 up.", "Band gap (PBEsol): none, so it is a metal. The density of states at the Fermi level, averaged over about 0.1 eV, is 1.66 per eV per atom. Spin–orbit coupling, which is left out, splits the 5f bands of uranium, and DFT can miss strong correlation in them, so the real states at the Fermi level may be quite different."]}, "run_times": {"this_calculation": ["PBEsol single point, 13 runs: from 3 s (6 atoms, 294 k-points, light settings) to 35 s (12 atoms, 392 k-points, spin-polarised) on 4 vCPUs (AMD EPYC), summing to 3.5 min.", "PBEsol single point (12 atoms, 192 k-points, spin-polarised, light settings): 29 s on 16 vCPUs (Intel Xeon).", "PBEsol relaxation (6 atoms, 294 k-points, spin-polarised, 6 steps): 44 s on 4 vCPUs (AMD EPYC).", "PBEsol relaxation, 2 runs (spin-polarised, 5 steps): 23 s (6 atoms, 810 k-points) and 46 s (12 atoms, 392 k-points) on 16 vCPUs (AMD EPYC).", "PBEsol single point with band energies (12 atoms, 392 k-points, bands at 111 k-points, spin-polarised): 40 s on 16 vCPUs (Intel Xeon).", "Together these used 54 vCPU-minutes."]}}